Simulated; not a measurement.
{"formula": "La2CoIn", "space_group": "P4/mmm", "property": "magnetocrystalline anisotropy and orbital moments", "method": {"name": "r²SCAN with spin–orbit coupling, in the projected form, by second variation, summed by tetrahedra", "program": "dft", "known_error": "On 20 ferromagnetic metals in our tests, given their measured structures and orders, it had the measured easy direction for 16 and the anisotropy constant within a factor of two for 10, but another order can reverse its sign. r²SCAN has no unique form for spins that can tilt. On 60 random magnets with small cells, in the DFT code but with smearing, older PAW data and coarser k-meshes, the spin–orbit part in its multicollinear form, which we trust less, differed from the projected form's by a median of 21%, and had the other sign for 6. In the projected form, second variation came within 10% of self-consistent runs for 56 of the 58 of those that had both."}, "notes": ["The anisotropy is for 0 K, and includes the dipolar energy. We haven't tested the orbital moments against measurements.", "The remaining notes are on the crystal's structure and ground state.", "r²SCAN puts the magnetic metals Cr, Fe and Co too low in energy beside many of their compounds, so one that has been made can seem unstable, most of all where that element is among its competing phases.", "r²SCAN can give a metal moments that are too large, or that the real one lacks, and can choose the wrong order."], "values": {"anisotropy_constant_MJ_per_m3": -0.26, "anisotropy_energy_meV_per_magnetic_atom": -0.18, "easy_plane_at_right_angles_to": "c", "direction_is_clear_of_the_k_point_error": true, "spin_magnetisation_T": 0.09, "orbital_moments_μB": {"spins along c": {"La": -0.016, "Co": 0.07, "In": -0.003}, "spins along a": {"La": -0.011, "Co": 0.074, "In": -0.003}}}, "structure": {"cell": {"a": 3.702, "c": 7.904}, "sites": [["La", "2g", 0, 0, 0.2172], ["Co", "1c", 0.5, 0.5, 0], ["In", "1d", 0.5, 0.5, 0.5]], "relaxed_in": "r²SCAN", "starting_structure": "a guess, made by putting other elements into a structure that a learned potential had relaxed, and scaling its cell"}, "ground_state": {"method": "r²SCAN", "program": "dft", "energy_above_hull_meV_per_atom": 93, "magnetic_order": "ferromagnetic"}, "notes_on_the_results": {"notes": ["Spin–orbit coupling is added to the collinear state by second variation. In r²SCAN the spin moments within atomic spheres are La −0.17, Co 1.67, In 0.03 μB.", "The spins lie in the plane at right angles to c. Along c they cost 0.176 meV per magnetic atom more, so K = −0.260 MJ/m³, to within about 0.030 from the k-points and how they are summed.", "In meV per magnetic atom, the energy along a less that along c is made of −0.174 from spin–orbit coupling in second variation with smearing, +0.004 from removing the smearing and −0.005 from the dipolar fields between the atoms (without a sample's shape). Half the change in each element's spin–orbit energy is La −0.073, Co −0.022, In −0.072. That splits what two elements cause together equally between them, and would add up to the first part if second order were exact.", "Orbital moments are means over a site's atoms, projected on orthogonalised (Löwdin) atomic orbitals, in second variation, and positive where parallel to the atom's spin.", "The anisotropy field 2|K|/M would be 7.3 T, but no field, magnetic hardness or energy product is given as a value where μ₀M is under 0.2 T.", "The dipolar part is summed over the spin density of the run without spin–orbit coupling. It leaves out each atom's field on itself, taking an atom to be all the points that lie nearest to it.", "In its projected form, r²SCAN sees the spin density only along the direction that is being tested, so a tilt of the spins away from that direction has no exchange field.", "The finest k-mesh has 3,456 points. The directions' energies are summed on it by tetrahedra, which have no smearing but converge more slowly with the k-mesh. The density, the spin and orbital moments and the elements' shares have a Gaussian smearing of 0.1 eV. The PAW data and the cutoff, of 561 eV, are the defaults of the DFT code."]}, "run_times": {"this_property": ["r²SCAN single point (4 atoms, 432 k-points, spin-polarised): 26 s on 4 vCPUs (Intel Xeon).", "NumPy and SciPy, dipolar sum over the spin density: 2 s on 4 vCPUs (Intel Xeon).", "r²SCAN single point with force-theorem magnetic anisotropy, continued from the converged state (4 atoms, 432 k-points, 3,456-point k-mesh for the non-self-consistent bands, spin-polarised): 2.1 min on 4 vCPUs (Intel Xeon).", "Together these used 10 vCPU-minutes."]}}